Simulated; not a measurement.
{"formula": "B2AsP", "space_group": "P-4m2", "property": "refractive index and optical absorption", "method": {"name": "r²SCAN by independent particles, moved to HSE06's gap, without excitons, local fields, phonons or spin–orbit coupling", "program": "dft", "known_error": "In our tests on 54 crystals with direct gaps over 1.2 eV, it missed the refractive index measured below the gap by 3% on average, while Abbe numbers were about a quarter too high, and absorption near the edge was often only half the measured."}, "notes": ["The onsets share the error of HSE06's gap. In our tests on 150 semiconductors to which it gave 1 to 4 eV, HSE06 missed the measured gap by 0.3 eV on average, and was up to about 1 eV too narrow in ionic ones.", "The remaining notes are on the crystal's structure and ground state.", "The gap in r²SCAN is typically 20 to 30% too narrow, by our tests."], "caution": "Some of these results are doubtful; see the notes after them.", "structure": {"cell": {"a": 3.293, "c": 4.661}, "sites": [["B", "2g", 0, 0.5, 0.2624], ["As", "1a", 0, 0, 0], ["P", "1c", 0.5, 0.5, 0.5]], "relaxed_in": "r²SCAN", "starting_structure": "a calculated one from the Alexandria database"}, "values": {"refractive_index_at_long_wavelengths": 2.92, "electronic_permittivity": 8.5, "refractive_index_at_589_nm": 3.07, "refractive_index_at_589_nm_by_polarisation": {"across c": 3.07, "along c": 3.08}, "birefringence_at_long_wavelengths": 0.012, "birefringence_at_589_nm": 0.009, "abbe_number": null, "onset_of_direct_absorption_at_1_per_μm_eV": 3.48, "onset_above_band_gap_eV": 1.68, "onset_of_direct_absorption_at_10_per_μm_eV": 4.15, "direct_absorption_at_589_nm_per_μm": 0.12, "efficiency_of_an_ideal_solar_cell_0.5_μm_thick_by_direct_absorption_percent": 6.4}, "ground_state": {"method": "r²SCAN", "program": "dft", "energy_above_hull_meV_per_atom": 29, "magnetic_order": "none"}, "notes_on_the_results": {"notes": ["Every transition is moved up by 0.51 eV, which makes the least direct gap 2.00 eV, as in HSE06. The band gap in HSE06 is 1.80 eV, and without phonons nothing is absorbed between the two.", "The transition across r²SCAN's least direct gap, at Γ, is weak: its Kane energy 2|p|²/m is 0.09 eV, as a mean over polarisations (0.14 across c and 0.00 along c). That is summed over the 2 transitions within about 0.03 eV of the lowest. The first transition at that point whose mean Kane energy is 1 eV or more lies 1.99 eV higher.", "Direct absorption that is under 1 per μm, but can still matter in a thick piece, begins at the least direct gap of 2.00 eV.", "Some polarisation reaches 1 per μm at 3.17 eV, and at 3.96 eV all of them do, a spread of 0.79 eV. By axis, it is first reached at 3.17 eV across c and 3.96 eV along c.", "Up to 9 eV, the mean ε₂, smoothed, has a peak of 37 at 6.6 eV.", "Light of 589 nm lies above the direct gap, so the index there is the real part of a complex one, which we haven't tested and which can change fast with the wavelength. The mean index rises by 0.1112 from 656 to 486 nm, for an Abbe number of 18.7, which doesn't count, since the crystal absorbs at or near those wavelengths.", "Sunlight (AM1.5G) offers 19.6 mA/cm² above the band gap of 1.80 eV, of which a film 500 nm thick on a mirror, with no reflection at its front, absorbs 4.7 by direct transitions. With only the radiative loss of a perfect absorber with that gap, a film's efficiency would be 6.4%."]}, "run_times": {"this_property": ["HSE06 single point with band energies (4 atoms, 256 k-points, bands at 3 k-points): 9 s on 16 vCPUs (AMD EPYC).", "r²SCAN single point with independent-particle optics, 2 runs (4 atoms, 288 k-points): 4 s (1 k-point for the optics, 6 empty bands) and 14 s (13 empty bands) on 4 vCPUs (AMD EPYC).", "Together these used 3.6 vCPU-minutes."]}}